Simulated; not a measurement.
{"fragment": "SiH4", "formula": "SiH4", "covered_by": "(Cp)*, 6 in the cell, or 4.0 a nm²", "abbreviations": {"Cp": "cyclopentadienyl, C5H5"}, "face": "CoSi₂(111)", "about": "Part of a network of reactions for the thermal atomic layer deposition of CoSi2 on itself. The slab was cut from the crystal at rev-vdW-DF2's lattice (a = 5.349 Å), and is 10.7 Å thick, with its lowest 50% of atoms held and Si outermost. In rev-vdW-DF2 it had the lowest surface energy of 18 endings of 9 low-index faces that aren't polar, each in its smallest cell, at chemical potentials midway between those of the film's equilibria with its two neighbouring solids. In rev-vdW-DF2's tests of this slab with Cl, CO and an adatom, a finer k-mesh than the energies' moved an energy of adsorption by up to 0.02 eV (1.6%), a wider cell (where the site was the same) by 0.01 eV (1.2%), and more held layers by 0.09 eV (7.5%), where the percentages are of those energies' mean size.", "method": "Plane-wave PAW DFT in our DFT code. rev-vdW-DF2 made the structures and vibrations, from starts that learned potentials proposed, and r²SCAN+rVV10, optB88-vdW and RPBE are single points on those structures. optB88-vdW is close kin to rev-vdW-DF2, so their agreement shows little. RPBE has no dispersion, so it binds large fragments too weakly, to the slab and to each other. A star marks what is adsorbed. Energies are electronic, with no zero-point energy unless they say so. PET-MAD ran with D3 dispersion. The slab is Co48Si96, with its lowest 72 atoms held, in a cell of 1.49 nm² by 30 Å, with a dipole correction. Its k-mesh is 2×2 shifted for structures and 3×3 shifted for energies, which are extrapolated from a Gaussian smearing of 0.2 eV. Each energy had a search for lower electronic states. rev-vdW-DF2's also tested for a magnet, and the other methods have spin only where it found one. In a bond or a structure the slab's atoms are marked (s) and the layer's (l), and z is from the slab's highest atom under the layer alone. Atoms count as bonded within 1.22 times the sum of their covalent radii plus 0.1 Å, and hollows of different stacking aren't told apart. Wavenumbers are with the slab held still, so by the reduced mass the stretch of a bond to one of its atoms is too low, by up to about half where that atom is much the lighter. The layer is held still too, so the stretch of a heavy atom's bond to one of its light atoms can be several times too low. The layer's copies are spectators, and whatever the equation names is added to them. Every structure has that same count, which stay whole on the slab but are arranged anew, and its energy is taken against the layer alone, as its own search arranged it, which needn't be the lowest way. What is added can squeeze the spectators into the rest of a small cell, which can cost more than on a wide face at this coverage. Only a metal atom that is added, bare or in a complex, may bond to spectators, and not if one of its ligands is their like. Any other bond to one counts as another species, and so as another step. Whether such a layer would form, or last at a process's temperature, isn't tested here.", "the_layer_alone_in_rev-vdW-DF2": {"copies_by_their_bonds": {"C to 1 Si": 3, "C to 1 Co; C to 1 Si (×2)": 1, "C to 1 Co; C to 1 Co and 1 Si; C to 1 Si": 1, "C to 1 Co and 1 Si (×4); C to 1 Si": 1}}, "known_errors": ["Against 9 binding energies of H, O and small molecules on Ru, Rh and Ir, derived from measurements, the mean absolute error was 0.33 eV (29% of the mean size) in rev-vdW-DF2, 0.49 (43%) in r²SCAN+rVV10, 0.33 (29%) in optB88-vdW and 0.29 (25%) in RPBE. In rev-vdW-DF2, all of them were too strong. RPBE's error is mostly that of NH₃ and two alkanes, which it binds too weakly or not at all. In rev-vdW-DF2, 7 differences between them of over 0.2 eV (0.61 on average) were 25% off, and 100% had the right sign. So rev-vdW-DF2 missed our pass mark (0.2 eV and 25%, with differences under 50% off and 85% right in sign). Trends between faces are barely tested. No measured case had a halogen, a precursor or a large ligand, or was on Mo or a compound.", "That check is of clean faces. Among spectators only two values were checked, water's binding among O on Ru and CO's barrier to burning among O on Rh (with 0.44 of a layer, against the measured 0.5), and the mean absolute error was 0.18 eV (20% of the mean size) in rev-vdW-DF2, 0.33 (37%) in r²SCAN+rVV10, 0.18 (21%) in optB88-vdW and 0.27 (30%) in RPBE. These are too few for a pass.", "A lower arrangement may exist. A fragment that is no step's reactant has seldom had such a start.", "Of 161 random states and tops on covered faces, a search twice as long from another seed found one lower by over 0.1 eV for 29 (18%), by 1.12 eV at most, and only a higher one for 25. It found one for 1 of the 2 that had none.", "In 14 random cases with no spin in the narrower cells, VASP's r²SCAN+rVV10 gave the saddles' heights over their two ends within 0.008 eV of this program's on average (1.0% of their mean size), and 0.04 eV at worst."], "search": "The learned potential PET-MAD relaxed 56 starts, and then 32 changes to the lowest. The starts brought the free molecule down onto the layer or into a hole in it, or took its poses from the clean face, so a lower form may lie behind a barrier. Another learned potential relaxed the lowest again. DFT relaxed 4 of the proposed structures.", "reaction": "SiH4(g) → SiH4*", "its_energy_eV": {"covered": {"rev-vdW-DF2": -0.27, "r²SCAN+rVV10": -0.27, "optB88-vdW": -0.35, "RPBE": 0.17, "range": "0.52 eV, 196% of their mean size (0.08 eV without RPBE)", "signs": "differ, but only by RPBE's"}, "clean": {"rev-vdW-DF2": -0.21, "r²SCAN+rVV10": -0.21, "optB88-vdW": -0.26, "RPBE": 0.09}}, "rise_from_the_clean_face_eV": {"rev-vdW-DF2": -0.06, "r²SCAN+rVV10": -0.07, "optB88-vdW": -0.09, "RPBE": 0.07, "range": "0.16 eV, of values near zero (0.03 eV without RPBE)", "signs": "differ, but only by RPBE's"}, "in_rev-vdW-DF2": {"bonded": "it lies clear of the slab", "bonded_on_the_clean_face": "no bond to the slab", "bonds_to_the_slab_Å": "none, and the nearest contact is 4.26 Å", "own_bonds_Å": {"Si1–H2": 1.49, "Si1–H3": 1.49, "Si1–H4": 1.49, "Si1–H5": 1.49}, "bader_charge_e": -0.0, "bader_charges_e": {"Si1": 2.62, "H2": -0.65, "H3": -0.66, "H4": -0.66, "H5": -0.66}, "work_function_eV": {"the_layer_alone": 4.06, "with_it": 4.09}, "wavenumbers_cm-1": "37 46 60 119 139 196 873 881 882 941 947 2159 2172 2176 2191", "to_the_nearest_spectators_Å": ["H4–H(l) 2.42", "H3–H(l) 3.06", "Si1–H(l) 3.22"], "structure_Å": "Si1 0.00 0.00 5.00; H2 0.51 -1.29 4.46; H3 -1.42 -0.17 5.45; H4 0.05 1.06 3.95; H5 0.84 0.42 6.16; H(l) -1.91 1.49 2.60; H(l) -4.02 -0.59 3.90; H(l) -0.04 -0.33 1.80"}, "notes": ["Some of the clean face's values are from a cell of another width."], "run_times": ["a search for a fragment's layers with the learned potential PET-MAD (244 atoms): 6,794 s on 16 vCPUs (AMD EPYC).", "anneals by molecular dynamics, and relaxations with a learned potential, and not DFT (204 atoms): 115 s on one shared H100.", "relaxations with a learned potential, and not DFT, 2 runs (204 to 209 atoms): 2 to 3 s each on one shared H100.", "rev-vdW-DF2 relaxation of a slab in our DFT code, 8 runs (204 to 209 atoms): 220 to 1,218 s each on 16 vCPUs (AMD EPYC, Intel Xeon).", "rev-vdW-DF2 single point on a slab in our DFT code, with a search for lower electronic states, 2 runs (204 to 209 atoms): 369 to 514 s each on 32 vCPUs (AMD EPYC, Intel Xeon).", "a search for a fragment's poses with the learned potential PET-MAD (149 atoms): 226 s on 16 vCPUs (AMD EPYC).", "a search for a fragment's poses among spectators with the learned potential PET-MAD (209 atoms): 1,325 s on 16 vCPUs (Intel Xeon).", "r²SCAN+rVV10 single point on a slab in our DFT code, with a search for lower electronic states, 2 runs (204 to 209 atoms): 197 to 330 s each on 32 vCPUs (AMD EPYC, Intel Xeon).", "optB88-vdW single point on a slab in our DFT code, with a search for lower electronic states, 2 runs (204 to 209 atoms): 70 to 115 s each on 32 vCPUs (AMD EPYC, Intel Xeon).", "RPBE single point on a slab in our DFT code, with a search for lower electronic states, 2 runs (204 to 209 atoms): 59 to 64 s each on 32 vCPUs (AMD EPYC).", "rev-vdW-DF2 single point on a slab in our DFT code, with a search for lower electronic states (204 atoms): 80 s on 16 vCPUs (AMD EPYC).", "rev-vdW-DF2 force constants of an adsorbate by finite differences in our DFT code (209 atoms): 1,693 s on 16 vCPUs (Intel Xeon)."]}